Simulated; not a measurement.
{"material": "amorphous Hf₈₆La₁₄ oxide", "nominal_atomic_percent": {"Hf": 29.35, "La": 4.78, "O": 65.87}, "how_its_cells_were_made": "The learned potential PET-MAD-S 1.6 cooled 6 melts of about 99 atoms (starting temperature 4300 to 4500 K) at 95 to 98 K/ps, with its pressure corrected to DFT's, to 45% of their starting temperature, and then to 300 K in a few ps. VASP, in r²SCAN+rVV10 without spin, then relaxed each glass's atoms and volume at 0 K. Springs kept the hot anions from pairing. So fast a quench leaves more disorder than a real glass has, and the composition may really crystallise or unmix.", "cell": "Number 2 of 6. One cell's values scatter about the glass's.", "atoms_in_the_cell": {"Hf": 29, "La": 6, "O": 67}, "structure": {"method": "A learned potential's quench, last relaxed in r²SCAN+rVV10 by our DFT code.", "cubic_cell_side_angstrom": 10.979, "positions_angstrom": {"Hf": [[10.9, 4.0, 9.08], [3.65, 4.84, 6.28], [9.75, 1.38, 7.62], [2.76, 10.86, 3.63], [1.04, 8.58, 2.24], [8.64, 10.43, 1.75], [9.04, 7.95, 4.21], [6.6, 6.0, 4.64], [6.57, 2.7, 6.22], [7.2, 7.33, 1.57], [6.88, 8.87, 9.83], [0.69, 6.13, 5.29], [2.69, 8.59, 5.76], [8.01, 2.32, 3.4], [6.71, 0.87, 8.63], [3.23, 2.56, 9.52], [9.21, 8.79, 7.54], [3.9, 10.75, 7.77], [8.56, 2.22, 0.17], [10.62, 10.76, 4.42], [3.8, 6.88, 3.12], [1.3, 7.03, 8.34], [2.44, 5.44, 0.34], [9.95, 7.46, 10.53], [4.18, 7.82, 8.57], [9.24, 4.7, 6.34], [10.1, 5.18, 2.53], [5.48, 4.14, 1.1], [4.83, 2.22, 3.52]], "La": [[0.79, 2.31, 1.28], [6.97, 5.0, 9.17], [4.75, 10.97, 0.64], [6.01, 9.9, 4.99], [0.88, 10.6, 9.7], [1.78, 2.2, 6.08]], "O": [[3.17, 6.68, 7.13], [9.09, 4.81, 8.38], [10.83, 7.02, 3.46], [1.67, 3.78, 10.3], [10.02, 10.46, 8.22], [1.3, 9.44, 4.24], [6.46, 1.43, 4.49], [4.6, 2.32, 1.52], [4.16, 4.23, 10.47], [4.55, 8.89, 6.75], [0.9, 7.87, 6.43], [8.33, 3.22, 5.17], [8.23, 6.17, 3.38], [10.42, 4.69, 4.55], [0.9, 4.73, 1.72], [9.24, 6.37, 1.09], [9.53, 6.74, 5.95], [5.88, 8.57, 0.64], [8.47, 1.71, 9.25], [2.43, 9.99, 1.82], [9.37, 9.42, 5.57], [3.83, 5.18, 1.9], [3.08, 3.6, 7.76], [2.42, 9.11, 8.23], [0.14, 1.91, 9.1], [4.76, 3.29, 5.45], [4.73, 0.18, 3.12], [7.63, 9.01, 3.0], [8.99, 0.57, 3.6], [6.28, 2.94, 8.15], [2.33, 7.16, 1.65], [10.96, 0.77, 6.08], [2.95, 10.73, 5.78], [7.06, 4.92, 6.37], [2.3, 6.98, 4.45], [9.35, 3.28, 2.25], [2.95, 1.92, 3.99], [6.55, 5.8, 0.5], [7.14, 7.75, 5.3], [8.44, 7.58, 9.13], [10.8, 8.26, 8.79], [2.05, 4.51, 5.31], [6.93, 10.87, 10.43], [9.95, 0.65, 0.69], [2.44, 1.05, 8.15], [4.75, 1.17, 9.4], [6.89, 3.26, 10.92], [0.86, 0.86, 3.28], [2.4, 1.19, 10.89], [4.84, 9.59, 9.31], [0.25, 8.76, 0.41], [10.11, 9.37, 2.84], [4.63, 5.93, 4.84], [0.55, 5.45, 7.37], [0.39, 6.01, 10.02], [7.46, 1.16, 1.71], [5.8, 6.92, 2.93], [9.93, 3.59, 10.78], [5.92, 7.12, 8.98], [7.44, 9.75, 8.01], [5.46, 0.61, 6.87], [10.5, 3.2, 7.03], [7.91, 1.24, 6.86], [3.95, 8.83, 4.04], [2.88, 6.79, 9.78], [8.44, 8.79, 0.4], [6.34, 3.74, 3.03]]}}, "density": {"method": "The volume that VASP's r²SCAN+rVV10 gave after the learned potential's quench.", "known_error": "It was 4% from the measured density (root mean square) in 45 oxide glasses and dense films.", "g_per_cm3": 8.88}, "thermal_conductivity": {"method": "Calculated by the harmonic theory of Allen and Feldman, in r²SCAN+rVV10 without spin, by our plane-wave PAW DFT code. That relaxed the cell's atoms again at its volume, to 0.003 eV/Å, and found its force constants by perturbation theory, at 500 eV and Γ. They were interpolated to 4×4×4 wavevectors, with the long-ranged forces of the Born charges. A mode's diffusivity sums its couplings to the others by the heat flux, and we gave that sum's delta function a Gaussian's standard deviation of 1.1 meV, which is four spacings of the lower half of the modes. The modes have Bose–Einstein statistics, and the structure is frozen at every temperature. Anharmonicity, the long free paths of sound waves, any electrons' heat and a film's interfaces are left out.", "known_error": "It usually reads low, and it failed its check on films. For about 55 bulk oxide glasses at room temperature, it gave a median 0.8 of the measured value, and 0.65 to 1.1 for eight in ten. About a quarter of those were measured as diffusivities, which we multiplied by our own heat capacities. For 19 oxide and nitride films the median was 0.8 too, but that range was 0.5 to 1.6, and it predicted the changes between one laboratory's films no better than assuming none. In–Zn and In–Ga–Zn oxides read 0.45 to 0.75, and no oxide of Hf or Zr could be checked. Other temperatures are nearly unchecked, and the cold values can be much lower still, as Si₃N₄'s was at 100 K.", "at_300_k_w_per_m_k": 0.819, "along_x_y_and_z_at_300_k_w_per_m_k": [0.824, 0.828, 0.804], "by_temperature_w_per_m_k": {"100 K": 0.409, "150 K": 0.561, "200 K": 0.677, "250 K": 0.76, "300 K": 0.819, "400 K": 0.891, "500 K": 0.931, "600 K": 0.955}}, "dielectric_response": {"method": "Perturbation theory in r²SCAN+rVV10 by our DFT code, on a shifted 2×2×2 mesh, with the ions' part from the harmonic modes at Γ. One soft mode can dominate that part in a cell.", "known_error": "These weren't themselves checked against measurements. In 356 oxide cells both constants were a median 2% above those of a method in VASP, whose static constant erred by about 25% against measured oxides. That one was 1.6 to 1.8 times too high for five of nine films with much La or Zr, and only 0.4 to 0.6 of the four highest measured constants, those of Nb₂O₅, SrTa₂O₆, LaLuO₃ and a bismuth borate.", "electronic_dielectric_constant": 4.33, "static_dielectric_constant": 20.4, "mean_born_charges_e": {"Hf": 4.92, "La": 4.32, "O": -2.52}}, "run_times": ["r²SCAN+rVV10 relaxation, perturbation theory with a field and Allen–Feldman sums in our DFT code (102 atoms): 851 s on 16 vCPUs (AMD EPYC)."]}